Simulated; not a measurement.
{"formula": "Cu2InAlTe4", "space_group": "I-42m", "property": "vacancy", "of": {"defect": "Cu vacancy", "charge": 0}, "method": {"name": "r²SCAN+rVV10 supercell, relaxed in a fixed cell", "program": "dft", "known_error": "In 25 pure metals the vacancy's energy was 0.3 eV from the measured one on average and up to 1.1 eV off, and five vacancies other than O's in compounds with a gap were 0.2 to 1.1 eV too low; no alloy or metallic compound was checked, and of magnetic compounds only two oxides, whose O vacancies were 0.3 and 0.9 eV too high."}, "notes": ["It is in a supercell of 64 atoms that repeats every 12.2 Å.", "In the compound the chemical potential of Cu is at most its element's, and wherever it is lower, the vacancy costs less by as much.", "This functional tends to spread holes that may really be localised, with a distortion and a deep level, and no starting structure was made to localise a single one.", "Only the neutral defect was calculated, though in a crystal with a gap a charged one may cost less.", "The values leave out spin–orbit coupling.", "The remaining notes are on the crystal's structure and ground state.", "r²SCAN+rVV10 puts Cu's and Ag's filled d levels too high, so such a compound's gap is typically 0.6 to 1.1 eV too narrow, and can close.", "With spin–orbit coupling a gap in r²SCAN+rVV10 is usually too narrow, so it needn't be nearer the real one than the gap without."], "caution": "Some of these results are doubtful; see the notes after them.", "values": {"formation_energy_with_its_atom_put_in_its_element_eV": 0.17, "the_same_with_no_atom_moved_eV": 0.35, "element_as": "fcc Cu (space group Fm-3m)", "change_of_net_moment_muB": null}, "structure": {"cell": {"a": 6.1, "c": 12.197}, "sites": [["Cu", "4d", 0, 0.5, 0.25], ["In", "2a", 0, 0, 0], ["Al", "2b", 0, 0, 0.5], ["Te", "8i", 0.2372, 0.2372, 0.3638]], "relaxed_in": "r²SCAN+rVV10", "starting_structure": "a calculated one from the Alexandria database"}, "ground_state": {"method": "r²SCAN+rVV10", "program": "dft", "energy_above_hull_meV_per_atom": 3, "magnetic_order": "none"}, "notes_on_the_results": {"notes": ["Relaxing moves the nearest atoms: 4 Te by 0.11 Å inwards.", "It has no moment in this cell, where both spins share an odd number of electrons equally, though a lone vacancy would have at least one unpaired. The crystal's gap in r²SCAN+rVV10 is 0.65 eV, and the vacancy leaves 1.0 holes in the valence band or near it. Electrons or holes crowd the band of so small a cell, and an estimate of that, 0.12 eV, has been taken off the energy. Even so, the vacancy's energy can lie 0.5 eV from a lone one's.", "A learned potential (PET-OMat) gave DFT its first guess, and found no other low minimum by pushing the atoms around this vacancy. Two further starting structures for DFT had a new bond between two of the vacancy's anions. Those gave no clearly lower form."]}, "run_times": {"this_property": ["The learned potential PET-OMat, relaxations of a supercell with a vacancy (63 atoms, 1 defect position): 35 s on 16 vCPUs (AMD EPYC).", "r²SCAN+rVV10 relaxation in a fixed cell, 4 runs (9 k-points): from 53 s (64 atoms, 4 steps) to 3.1 min (63 atoms, 7 steps) on 16 vCPUs (Intel Xeon), summing to 8.5 min.", "r²SCAN+rVV10 single point, 8 runs (63 atoms): from 44 s (9 k-points) to 2.8 min (9 k-points, spin-polarised) on 16 vCPUs (Intel Xeon), summing to 14 min.", "r²SCAN+rVV10 single point (8 atoms, 72 k-points): 8 s on 4 vCPUs (Intel Xeon).", "Together these used 6.1 vCPU-hours.", "Its runs, timed or not, include those on the perfect crystal, but not any shared ones behind its element's energy."]}}